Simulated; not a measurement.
{"formula": "CdS", "space_group": "Pmmn", "property": "band gap", "method": {"name": "HSE06, without phonons or spin–orbit coupling, but for the values that name the coupling", "program": "dft", "known_error": "In our tests on 150 semiconductors to which it gave 1 to 4 eV, HSE06 missed the measured gap by 0.3 eV on average, and was up to about 1 eV too narrow in ionic ones."}, "caution": "The crystal's structure or ground state is in some doubt; see the notes after the results.", "structure": {"origin_choice": 2, "cell": {"a": 4.163, "b": 12.899, "c": 6.083}, "sites": [["Cd", "2a", 0.25, 0.25, 0.0881], ["Cd", "4e", 0.25, 0.6044, 0.4188], ["S", "2b", 0.25, 0.75, 0.1473], ["S", "4e", 0.25, 0.0945, 0.3406]], "relaxed_in": "r²SCAN+rVV10", "starting_structure": "a calculated one from the Alexandria database"}, "values": {"band_gap_eV": 2.2, "gap_type": "direct", "valence_top_at": "Γ", "conduction_bottom_at": "Γ", "least_direct_gap_eV": 2.2, "band_gap_with_spin_orbit_eV": 2.2}, "measured": ["Measured on CdS (phase not stated): band gap 2.4 eV (bulk crystal).", "Measured on CdS (hexagonal, P63mc): band gap 2.42 eV.", "Measured on CdS (greenockite, P63mc): band gap 2.4 eV.", "Measured on CdS (phase not stated): band gap 2.43 eV (298 K, direct, bulk value).", "Measured on CdS (wurtzite, P63mc): band gap 2.42 eV (at Γ)."], "ground_state": {"method": "r²SCAN+rVV10", "program": "dft", "energy_above_hull_meV_per_atom": 101, "band_gap_eV": 1.58, "magnetic_order": "none"}, "notes_on_the_results": {"notes": ["Spin–orbit coupling doesn't change the gap in r²SCAN on this structure, and so is taken not to change HSE06's.", "The remaining notes are on the crystal's structure and ground state.", "The crystal lies 101 meV per atom above another structure of this formula, a measured one (COD 1011054) in space group P6_3mc."]}, "run_times": {"this_property": ["HSE06 single point with band energies (12 atoms, 30 k-points, bands at 3 k-points): 18 s on 16 vCPUs (AMD EPYC).", "r²SCAN single point, 2 runs (12 atoms): 10 s (30 k-points) and 19 s (150 k-points) on 4 vCPUs (AMD EPYC).", "r²SCAN single point with band energies (12 atoms, 30 k-points, bands at 72 k-points): 8 s on 16 vCPUs (AMD EPYC).", "r²SCAN single point with band energies (12 atoms, 30 k-points, bands at 4 k-points): 9 s on 4 vCPUs (AMD EPYC).", "r²SCAN+SOC single point with band energies (12 atoms, 30 k-points, with a search for the band edges over many further k-points): 15 s on 16 vCPUs (AMD EPYC).", "Together these used 13 vCPU-minutes.", "Of these, the runs added for a study of the band edges with spin–orbit coupling (methods run: r²SCAN, r²SCAN+SOC) used 8.7 vCPU-minutes.", "A calculation may also rest on runs that weren't added for it."]}}